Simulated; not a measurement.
{"formula": "Mn5Ge", "space_group": "Cmmm", "property": "optical response and colour of a metal", "method": {"name": "r²SCAN", "program": "dft", "known_error": "In our tests on 21 metals, its reflectance near 633 nm missed the measured one by 4 percentage points in the median, but by 19 to 28 in copper, TiN and AuAl₂, and in an earlier test by 38 in VN."}, "notes": ["The spectrum is that of independent particles, without local fields or spin–orbit coupling. The free electrons' damping isn't calculated, but taken as 0.1 eV. The transitions between bands are smeared by 0.1 eV, and their lifetimes, which would smooth peaks and dips, are left out.", "A reflectance is a flat surface's at normal incidence, and the colour is that of its mirror reflection in daylight. They and ε are means over polarisations. The film is free-standing and has that mean ε, and the sunlight is AM1.5G. The sphere is far smaller than the wavelength, and a value for a range is a mean over photon energy.", "These are the figures of the magnetic order that is given, and can change much with that order. The plasma energy and colour can be far off if the moments are false. Its magnetic order, with its orbitals, has less symmetry than the structure, and so adds to any difference between polarisations. Domains, or warmth, would average that part out.", "The lowest plasmon is taken as the first energy at which ε₁ rises through zero with an ε₂ under 2, or under 5 if that zero is sharp. The strongest peak of energy loss can lie far higher. Over 8 eV ε₁ often grazes zero, so the plasmon can be many eV wide, and another zero could have counted. Its energy hasn't been tested against measurement.", "The remaining notes are on the crystal's structure and ground state.", "r²SCAN can give a metal moments that are too large, or that the real one lacks, and can choose the wrong order.", "r²SCAN's large moments on Mn made several metals' volumes over 5% too large in our tests."], "caution": "The crystal's structure or ground state is in some doubt; see the notes after the results.", "values": {"unscreened_plasma_energy_of_free_electrons_eV": 3.69, "least_unscreened_plasma_energy_over_polarisations_eV": 3.28, "polarisation_of_plasmon_and_onset": "along a", "lowest_plasmon_eV": 16.56, "interband_onset_eV": null, "reflectance_percent": {"450 nm": 47, "550 nm": 50, "633 nm": 49, "650 nm": 50}, "permittivity_at_633_nm": {"ε1": 2.8, "ε2": 17}, "interband_ε2": {"0.5 eV": 58, "0.75 eV": 40, "1 eV": 30, "1.25 eV": 27, "1.5 eV": 19, "2 eV": 17, "3 eV": 14, "5 eV": 10}, "colour_CIELAB": {"L*": 76, "a*": -2, "b*": 2, "C*": 3}, "sunlight_absorbed_by_an_opaque_piece_percent": 45, "daylight_through_a_10_nm_film_percent": 25, "width_of_hyperbolic_range_eV": 0.0, "absorption_of_a_small_sphere_in_water_um2_per_um3": {"400 to 700 nm": 15, "700 to 1350 nm": 6.0}, "mean_interband_ε2_from_800_to_2500_nm": 33}, "structure": {"cell": {"a": 3.9, "b": 11.036, "c": 3.883}, "sites": [["Mn", "2a", 0, 0, 0], ["Mn", "4i", 0, 0.3343, 0], ["Mn", "4j", 0, 0.1675, 0.5], ["Ge", "2c", 0.5, 0, 0.5]], "relaxed_in": "r²SCAN", "starting_structure": "a calculated one from the Alexandria database"}, "ground_state": {"method": "r²SCAN", "program": "dft", "energy_above_hull_meV_per_atom": 23, "magnetic_order": "ferrimagnetic", "kind_of_order_is_decided_in_this_method": false}, "notes_on_the_results": {"notes": ["The free electrons' plasma energy is 3.69 eV (4.0 along a, 3.3 along b and 3.8 along c). The plasmon is given for light polarised along a, where the crystal conducts best. That polarisation's ε₁ first rises through zero at 1.50 eV, but with an ε₂ of 15 that is too damped to count as a plasmon. The lowest zero that is sharp, or has little loss, is the plasmon at 16.56 eV.", "For light polarised along a, the ε₂ of the transitions between bands is already over 1 at 0.3 eV, the lowest energy that is looked at, so no onset is given. A clear window, in which it stays under 1 just above the plasmon, is looked for only where the plasmon lies under 5 eV.", "At 633 nm, depending on the polarisation, it reflects 46% along a, 50% along b and 51% along c, a contrast of 5 points.", "The absorption of a small sphere of it in water has no strong, clear peak between 0.5 and 5 eV, but rises to 53 μm² per μm³ by 5 eV. The sphere's plasmon needs ε₁ near −3.5 and a small ε₂.", "From 1.30 eV to 1.91 eV, ε₁ is negative for one polarisation and positive for another, and that is the widest of several such stretches. But to count as hyperbolic it has to be larger in size than ε₂ in both, and no such range is 0.05 eV wide. Within that stretch it comes nearest at 1.51 eV, where ε is 0.45 + 15i along a, −5.8 + 24i along b and 4.8 + 19i along c.", "The remaining notes are on the crystal's structure and ground state.", "The magnetic order is undecided, since the runs disagree on how the lowest states rank.", "In its magnetic order, a distortion shifts atoms by up to 0.08 Å, which is averaged out in the structure that is given."]}, "run_times": {"this_property": ["r²SCAN single point with independent-particle optics (6 atoms, 972 k-points, 52 empty bands, spin-polarised): 24 min on 4 vCPUs (AMD EPYC)."]}}